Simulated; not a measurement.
{"formula": "Hf5Ge3", "space_group": "P6_3/mcm", "property": "phonon-limited electrical resistivity", "method": {"name": "Harmonic phonons and their coupling to the electrons by linear response in PBEsol, with spin–orbit coupling, and then the Boltzmann equation, whose result our own script scales to the converged plasma energy", "program": "dft", "known_error": "In our tests on 16 heavy metals it gave 0.6 to 1.3 times the measured resistivities, and typically 0.85 times."}, "notes": ["The mesh of phonons stands for a supercell 16 Å wide. The electrons' smearing of 0.4 eV, with which the phonons were calculated, can hide a weak charge-density wave. For the sums over the Fermi surface, the phonons and their coupling were interpolated onto a much denser mesh.", "The resistivity that is given without an axis is the inverse of the conductivity's mean over directions, the mean free path is a mean too, and the plasma energy a root mean square.", "In our tests on 19 superconductors, which were without spin–orbit coupling, λ in PBEsol missed the value inferred from experiment by a factor of 1.4 on average.", "It's in PBEsol since we don't run r²SCAN's linear response with spin–orbit coupling."], "caution": "Some of these results are doubtful; see the notes after them.", "structure": {"cell": {"a": 7.96, "c": 5.53}, "sites": [["Hf", "4d", "1/3", "2/3", 0], ["Hf", "6g", 0.2525, 0, 0.25], ["Ge", "6g", 0.6109, 0, 0.25]], "relaxed_in": "r²SCAN", "starting_structure": "a calculated one from the Materials Project"}, "values": {"resistivity_300K_microohm_cm": 39, "resistivity_by_axis_300K_microohm_cm": {"a": 56, "c": 24}, "resistivity_rise_300K_percent_per_K": 0.35, "resistivity_77K_microohm_cm": 7.0, "resistivity_of_8nm_wire_along_best_of_three_axes_300K_microohm_cm": 33, "current_weighted_mean_free_path_300K_nm": 6.5, "drude_lifetime_300K_fs": 15, "electronic_thermal_conductivity_by_wiedemann_franz_300K_W_per_m_K": 19, "plasma_energy_eV": 2.9, "plasma_energy_by_axis_eV": {"a": 2.4, "c": 3.6}, "root_mean_square_fermi_speed_1e6_m_per_s": 0.4, "states_of_both_spins_at_fermi_level_per_eV_per_atom": 0.37, "electron_phonon_coupling_lambda": 0.25, "transport_electron_phonon_coupling": 0.27, "phonon_energy_below_which_half_of_the_transport_coupling_lies_meV": 13, "phonon_energy_below_which_half_of_the_resistivity_at_77K_lies_meV": 12}, "measured": ["Measured: resistivity 190 μΩ cm (polycrystal, 293 K, four-probe).", "Measured: resistivity 127.7 μΩ cm."], "ground_state": {"method": "r²SCAN", "program": "dft", "energy_above_hull_meV_per_atom": 8, "magnetic_order": "none"}, "notes_on_the_results": {"notes": ["The values aren't for the structure given, but for the one to which it relaxes again in PBEsol without spin–orbit coupling, where its volume is 2.1% smaller.", "In μΩ cm, the resistivity is 1207 times the transport coupling, λ_tr, over the square of the plasma energy in eV, times 0.97 for how fully 300 K excites the phonons, and times 1.04 for the rest: the current favours the states that scatter least, and the bands change within kT of the Fermi level. The rise with temperature and the value at 77 K are by Ziman's formula, which at 77 K lay 10 to 80% above the full Boltzmann equation in our tests.", "The wire is a square one along c, the best of three directions at right angles, whose walls scatter every electron diffusely. Wires in other directions may differ: in our two tests on cubic metals, they gave up to 7% more in NiAl, and about twice as much in ReO₃.", "The mean free path isn't scaled to the converged plasma energy, and its convergence with the mesh for the Fermi surface wasn't checked. With an eighth of the points on the mesh for the Fermi surface, the resistivity comes out within 1%, and the wire's differs by 1%. The full mesh's density of states is within 3% of the converged one. The phonons' own mesh wasn't refined. At q = (0, 0, 0.5) and q = (0.5, 0, 0.5) in the reciprocal axes of the cell that is given, where a distortion would double the primitive cell, the phonons are merely interpolated, so an instability there could be missed."]}, "run_times": {"this_property": ["PBEsol single point, 2 runs (16 atoms): 11 s (36 k-points) and 30 s (441 k-points) on 4 vCPUs (AMD EPYC).", "PBEsol relaxation (16 atoms, 175 k-points, 5 steps): 11 s on 16 vCPUs (AMD EPYC).", "PBEsol+SOC DFPT electron–phonon coupling with its ground state, Boltzmann resistivity and Eliashberg equations (16 atoms, 96 k-points, 12-point q-mesh, 2,592-point fine k- and q-mesh): 2.3 h on 60 vCPUs (Intel Xeon).", "Together these used 139 vCPU-hours."]}}